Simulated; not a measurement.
{"formula": "PoO2", "space_group": "Fm-3m", "property": "point defect", "of": {"defect": "F on O's site"}, "method": {"name": "DD-RSH-CAM supercell at one k-point, with the atoms held where r²SCAN left them after a search in PBEsol, and corrected for its size", "program": "VASP 6.6.1, with our DFT code for the band gap and the permittivities, and pydefect 0.10.1 for the correction", "known_error": "Seventeen donors' levels were 0.19 eV from measured ones on average, but the six deeper than 0.1 eV were 0.4 off and the worst 1.7."}, "notes": ["Charges from +1 to −1 were calculated, in a supercell of 60 atoms whose images lie 10.2 Å apart. There, at one mean-value k-point, away from Γ, VASP relaxed eleven defect structures with PBEsol, and then, with r²SCAN, the best at each charge that the defect held. A relaxation stops, often at its first step in the second functional, once it is predicted to gain under 4 meV more in the first or 8 meV in the second, and that gain is counted. One that runs out of steps may have up to 50 meV left. The size correction (after Kumagai and Oba) uses a static permittivity of over 200.", "Only the nearest neighbours are listed, so longer bonds may be left out.", "In our tests on nine oxides of Zn, Cd or main-group metals, DD-RSH-CAM's gap was always wider than the measured one, by 0.7 eV on average. So this gap may be too wide, and levels may lie nearer one edge or both than is given.", "The remaining notes are on the crystal's structure and ground state.", "A real form can lie above another if it is made at high pressure or temperature. DFT can also misrank two forms, as r²SCAN puts rutile above anatase, and hcp Co above bcc.", "Nearly all the compounds of Po from which the hull is built are copies of like elements' compounds, so a missing competing phase is likelier than usual.", "Without spin–orbit coupling, the gap in r²SCAN of a compound of Pb, Bi or Po can be far wider than the real one, as it is in PbTe and Bi₂Te₃.", "With spin–orbit coupling a gap in r²SCAN is usually too narrow, so it needn't be nearer the real one than the gap without."], "caution": "Some of these results are doubtful; see the notes after them.", "structure": {"cell": {"a": 5.453}, "sites": [["Po", "4a", 0, 0, 0], ["O", "8c", 0.25, 0.25, 0.25]], "relaxed_in": "r²SCAN", "starting_structure": "a measured one from the Crystallography Open Database"}, "values": {"host_band_gap_eV": 2.83, "stable_charges": [1, -1], "further_charges_may_be_stable": true, "transition_levels": [{"charges": "+1/-1", "above_valence_band_eV": 2.71, "below_conduction_band_eV": 0.12}]}, "ground_state": {"method": "r²SCAN", "program": "our DFT code", "energy_above_hull_meV_per_atom": 73, "magnetic_order": "none"}, "notes_on_the_results": {"notes": ["VASP then ran DD-RSH-CAM on three of the defect's structures and on the perfect cell, with the atoms held. Those are the states that were stable in r²SCAN or might become so, and the hybrid hasn't tested any other charge. The valence-band top is the perfect cell's highest level, moved by r²SCAN's step from its k-point to the true top, and the gap of 2.8 eV is DD-RSH-CAM's by our DFT code. These values leave out spin–orbit coupling, which narrows the ground state's gap by 0.62 eV. DD-RSH-CAM's share of exact exchange falls from 100% at short range to 13% at long range, which is the inverse of the crystal's electronic permittivity, and is half way between at 0.3 Å.", "As the Fermi level rises through the gap, the defect's charge goes from +1 to −1. (+1/−1) lies 2.71 eV above the valence-band top and 0.12 eV below the conduction-band bottom. It takes more than one electron at once (negative U), and there the charge 0 lies 0.12 eV higher by a hydrogen-like estimate.", "Counting from the valence-band top, the study from r²SCAN's energies, in HSE06's gap of 2.6 eV, has (+1/0) shallow, under 0.01 eV from the conduction-band bottom by a hydrogen-like model.", "At a charge of +1, it has 4 Po at 2.52 Å and 6 O at 2.79 to 2.82 Å, where O had 4 Po at 2.36 Å and 6 O at 2.73 Å. At a charge of −1, it has 6 O at 2.38 to 2.63 Å and 3 Po at 2.42 to 2.57 Å, where O had 4 Po at 2.36 Å and 6 O at 2.73 Å (of which 1 Po is now 3.86 Å away and 3 O are now 4.12 to 4.25 Å away), and lies 1.8 Å off the site.", "In DD-RSH-CAM some of the charge is in a band at a charge of 0, so that state is left out.", "At a charge of −1, DD-RSH-CAM leaves a force of 0.8 eV/Å, net of any in the perfect cell, on an atom, so that state might gain up to some tenths of an eV by relaxing.", "At a charge of −1 the extra electrons spread widely from each of the search's usual starting structures that settled in PBEsol, whose conduction band lies too low. So four distorted starting structures were relaxed again at a k-point where that band lies 0.81 eV higher. The lowest structure that kept those electrons localised was relaxed in r²SCAN at the usual k-point, and kept them there too.", "A charge of 0 came out stable in r²SCAN, and here its energy is only an estimate, so the level that skips it may be false.", "The remaining notes are on the crystal's structure and ground state.", "Its volume ends 9% smaller than in the measured structure from which it began, which is beyond the usual error.", "The crystal lies 73 meV per atom above another structure of this formula, one built by analogy with a form of TeO₂, in space group Pbca."]}, "run_times": {"this_property": ["Our DFT code, r²SCAN DFPT permittivity and Born charges with their ground state (3 atoms, 6×6×6 k-mesh, 6×6×6 k-mesh for the field's response in a reduced basis, 10×10×10 k-mesh for the sum of the electric susceptibility): 26 s on 4 vCPUs (AMD EPYC).", "Our DFT code, RPA@r²SCAN dielectric matrix at one q-point with its ground state (3 atoms, 2×2×2 k-mesh, 364 empty bands, 150 eV screening cutoff): 3 s on 4 vCPUs (Intel Xeon).", "Our DFT code, DD-RSH-CAM single point (3 atoms, 6×6×6 k-mesh): 8 s on 16 vCPUs (Intel Xeon).", "Our DFT code, DD-RSH-CAM's screened stand-in single point with band energies (3 atoms, 6×6×6 k-mesh, bands at 2 k-points): 6 s on 16 vCPUs (AMD EPYC).", "Our DFT code, r²SCAN single point (3 atoms, 6×6×6 k-mesh): 2 s on 4 vCPUs (AMD EPYC).", "Our DFT code, HSE06 single point with band energies (3 atoms, 6×6×6 k-mesh, bands at 2 k-points): 9 s on 16 vCPUs (AMD EPYC).", "Our DFT code, r²SCAN single point with band energies (3 atoms, 432 k-points, bands at 4 k-points): 2 s on 4 vCPUs (AMD EPYC).", "Our DFT code, r²SCAN DFPT Γ-point phonons, permittivity and Born charges with their ground state (3 atoms, 6×6×6 k-mesh, 6×6×6 k-mesh for the field's response in a reduced basis, 10×10×10 k-mesh for the sum of the electric susceptibility): 22 s on 4 vCPUs (Intel Xeon 6975P-C).", "Our DFT code, r²SCAN DFPT Γ-point phonons with their ground state (3 atoms, 1,024 k-points): 1.9 min on 4 vCPUs (AMD EPYC 7R43).", "pydefect, finite-size charge corrections, 13 runs: 1 to 3 s each on 4 vCPUs (AMD EPYC), summing to 27 s.", "Its runs, timed or not, include those on the perfect crystal, and the semilocal search for the defect's structures."]}}